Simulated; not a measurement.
{"series": "Ions by the loss of OH from SnHₙ(OH), in the gas", "what_changes": "the number of H ligands, n", "about": "These values are gathered from the members' own records, and the series may have further members that aren't given here. A pair of members is compared in the methods that have both. The methods disagree on it if two put it in opposite orders, each by more than any stated margin, and it's otherwise too close to tell if one is within that margin. Signs are counted likewise. A percentage is null where the mean size is within the margin. Agreement between methods doesn't show that they're right.", "quantities": [{"quantity": "the threshold at 0 K of dissociative attachment, with the electron on what is lost, in eV", "methods_and_checks": ["A threshold is the least energy that an electron has to bring for the parts at rest, with no barrier or resonance calculated, and a negative one means that the step gives out energy. Single points in PySCF, in a triple-zeta basis with diffuse functions (quadruple zeta for CCSD(T)), on ωB97X-D3(BJ) structures, with a shared spin–orbit shift and, unless the value is vertical, zero-point energy. A member may never have been made. Each ion has the lowest form that any start reached. Other isomers weren't searched for, and may lie lower. Thresholds of attachment aren't checked against measurements."], "members": [{"member": "e⁻ + Sn(OH) → Sn + OH⁻", "note": "One determinant may give only part of the spin–orbit lowering of the free Sn, so thresholds that produce it may be too high.", "ωB97M-V": 2.01, "PBE0-D3(BJ)": 2.05, "r²SCAN-D4": 2.11, "B2GP-PLYP-D3(BJ)": 1.99, "CCSD(T)": 1.94}, {"member": "e⁻ + SnH2(OH) → SnH2 + OH⁻", "ωB97M-V": 1.02, "PBE0-D3(BJ)": 1.14, "r²SCAN-D4": 1.24, "B2GP-PLYP-D3(BJ)": 0.97, "CCSD(T)": 0.95}, {"member": "e⁻ + SnH3(OH) → SnH3 + OH⁻", "ωB97M-V": 2.12, "PBE0-D3(BJ)": 2.12, "r²SCAN-D4": 2.08, "B2GP-PLYP-D3(BJ)": 2.1, "CCSD(T)": 2.11}], "agreement": {"margin": 0.05, "all methods": {"on_each_member's_sign": {"agree": 3, "disagree": 0}, "on_each_pair's_order": {"agree": 2, "disagree": 0, "too_close_to_tell": 1}}, "PBE0-D3(BJ) against ωB97M-V": {"on_each_member's_sign": {"agree": 3, "disagree": 0}, "on_each_pair's_order": {"agree": 3, "disagree": 0}, "mean_difference": 0.0533, "mean_absolute_difference_as_percent_of_the_mean_size": 3.1, "mean_absolute_difference_in_changes_between_members_as_percent_of_their_mean_size": 10.9}, "r²SCAN-D4 against ωB97M-V": {"on_each_member's_sign": {"agree": 3, "disagree": 0}, "on_each_pair's_order": {"agree": 2, "disagree": 0, "too_close_to_tell": 1}, "mean_difference": 0.0933, "mean_absolute_difference_as_percent_of_the_mean_size": 7.0, "mean_absolute_difference_in_changes_between_members_as_percent_of_their_mean_size": 23.6}, "B2GP-PLYP-D3(BJ) against ωB97M-V": {"on_each_member's_sign": {"agree": 3, "disagree": 0}, "on_each_pair's_order": {"agree": 3, "disagree": 0}, "mean_difference": -0.03, "mean_absolute_difference_as_percent_of_the_mean_size": 1.7, "mean_absolute_difference_in_changes_between_members_as_percent_of_their_mean_size": 2.7}, "CCSD(T) against ωB97M-V": {"on_each_member's_sign": {"agree": 3, "disagree": 0}, "on_each_pair's_order": {"agree": 3, "disagree": 0}, "mean_difference": -0.05, "mean_absolute_difference_as_percent_of_the_mean_size": 2.9, "mean_absolute_difference_in_changes_between_members_as_percent_of_their_mean_size": 5.5}}}, {"quantity": "the threshold at 0 K of dissociative ionisation, in eV", "methods_and_checks": ["A threshold is the least energy that an electron has to bring for the parts at rest, with no barrier or resonance calculated, and a negative one means that the step gives out energy. Single points in PySCF, in a triple-zeta basis with diffuse functions (quadruple zeta for CCSD(T)), on ωB97X-D3(BJ) structures, with a shared spin–orbit shift and, unless the value is vertical, zero-point energy. A member may never have been made. Each ion has the lowest form that any start reached. Other isomers weren't searched for, and may lie lower. The check that follows covers only the members that are marked as within it. On 16 measured thresholds of dissociative ionisation (of halomethanes, three hydrides and three carbonyls), ωB97M-V is off by a mean of 0.25 eV (2.1%), which passes the limit of 3% that was set beforehand, as do its trends."], "members": [{"member": "e⁻ + Sn(OH) → Sn⁺ + OH + 2 e⁻", "ωB97M-V": 10.75, "PBE0-D3(BJ)": 10.79, "r²SCAN-D4": 10.97, "B2GP-PLYP-D3(BJ)": 10.79, "CCSD(T)": 10.85}, {"member": "e⁻ + SnH2(OH) → SnH2⁺ (as loosely held pieces) + OH + 2 e⁻", "note": "SnH2⁺ has 2 stretched or broken Sn–H bonds (2.47 Å) and 1 new H–H contact at a bonding distance (0.76 Å). Without the long bonds, its pieces are Sn (Hirshfeld charge +0.86) and H2 (Hirshfeld charge +0.14). So this value isn't comparable with an intact ion's.", "ωB97M-V": 10.44, "PBE0-D3(BJ)": 10.47, "r²SCAN-D4": 10.67, "B2GP-PLYP-D3(BJ)": 10.33, "CCSD(T)": 10.48}, {"member": "e⁻ + SnH3(OH) → SnH3⁺ + OH + 2 e⁻", "ωB97M-V": 11.38, "PBE0-D3(BJ)": 11.33, "r²SCAN-D4": 11.44, "B2GP-PLYP-D3(BJ)": 11.4, "CCSD(T)": 11.51}], "agreement": {"margin": 0.05, "all methods": {"on_each_member's_sign": {"agree": 3, "disagree": 0}, "on_each_pair's_order": {"agree": 3, "disagree": 0}}, "PBE0-D3(BJ) against ωB97M-V": {"on_each_member's_sign": {"agree": 3, "disagree": 0}, "on_each_pair's_order": {"agree": 3, "disagree": 0}, "mean_difference": 0.00667, "mean_absolute_difference_as_percent_of_the_mean_size": 0.4, "mean_absolute_difference_in_changes_between_members_as_percent_of_their_mean_size": 9.6}, "r²SCAN-D4 against ωB97M-V": {"on_each_member's_sign": {"agree": 3, "disagree": 0}, "on_each_pair's_order": {"agree": 3, "disagree": 0}, "mean_difference": 0.17, "mean_absolute_difference_as_percent_of_the_mean_size": 1.6, "mean_absolute_difference_in_changes_between_members_as_percent_of_their_mean_size": 18.1}, "B2GP-PLYP-D3(BJ) against ωB97M-V": {"on_each_member's_sign": {"agree": 3, "disagree": 0}, "on_each_pair's_order": {"agree": 3, "disagree": 0}, "mean_difference": -0.0167, "mean_absolute_difference_as_percent_of_the_mean_size": 0.5, "mean_absolute_difference_in_changes_between_members_as_percent_of_their_mean_size": 16.0}, "CCSD(T) against ωB97M-V": {"on_each_member's_sign": {"agree": 3, "disagree": 0}, "on_each_pair's_order": {"agree": 3, "disagree": 0}, "mean_difference": 0.09, "mean_absolute_difference_as_percent_of_the_mean_size": 0.8, "mean_absolute_difference_in_changes_between_members_as_percent_of_their_mean_size": 9.6}}}, {"quantity": "the threshold at 0 K of dissociative attachment, with the electron on what remains, in eV", "methods_and_checks": ["A threshold is the least energy that an electron has to bring for the parts at rest, with no barrier or resonance calculated, and a negative one means that the step gives out energy. Single points in PySCF, in a triple-zeta basis with diffuse functions (quadruple zeta for CCSD(T)), on ωB97X-D3(BJ) structures, with a shared spin–orbit shift and, unless the value is vertical, zero-point energy. A member may never have been made. Each ion has the lowest form that any start reached. Other isomers weren't searched for, and may lie lower. Thresholds of attachment aren't checked against measurements."], "members": [{"member": "e⁻ + Sn(OH) → Sn⁻ + OH", "ωB97M-V": 2.6, "PBE0-D3(BJ)": 2.38, "r²SCAN-D4": 2.36, "B2GP-PLYP-D3(BJ)": 2.61, "CCSD(T)": 2.48}, {"member": "e⁻ + SnH2(OH) → SnH2⁻ + OH", "ωB97M-V": 1.58, "PBE0-D3(BJ)": 1.48, "r²SCAN-D4": 1.5, "B2GP-PLYP-D3(BJ)": 1.6, "CCSD(T)": 1.56}, {"member": "e⁻ + SnH3(OH) → SnH3⁻ + OH", "ωB97M-V": 1.96, "PBE0-D3(BJ)": 1.87, "r²SCAN-D4": 1.85, "B2GP-PLYP-D3(BJ)": 2.02, "CCSD(T)": 2.0}], "agreement": {"margin": 0.05, "all methods": {"on_each_member's_sign": {"agree": 3, "disagree": 0}, "on_each_pair's_order": {"agree": 3, "disagree": 0}}, "PBE0-D3(BJ) against ωB97M-V": {"on_each_member's_sign": {"agree": 3, "disagree": 0}, "on_each_pair's_order": {"agree": 3, "disagree": 0}, "mean_difference": -0.137, "mean_absolute_difference_as_percent_of_the_mean_size": 6.7, "mean_absolute_difference_in_changes_between_members_as_percent_of_their_mean_size": 12.7}, "r²SCAN-D4 against ωB97M-V": {"on_each_member's_sign": {"agree": 3, "disagree": 0}, "on_each_pair's_order": {"agree": 3, "disagree": 0}, "mean_difference": -0.143, "mean_absolute_difference_as_percent_of_the_mean_size": 7.0, "mean_absolute_difference_in_changes_between_members_as_percent_of_their_mean_size": 15.7}, "B2GP-PLYP-D3(BJ) against ωB97M-V": {"on_each_member's_sign": {"agree": 3, "disagree": 0}, "on_each_pair's_order": {"agree": 3, "disagree": 0}, "mean_difference": 0.03, "mean_absolute_difference_as_percent_of_the_mean_size": 1.5, "mean_absolute_difference_in_changes_between_members_as_percent_of_their_mean_size": 4.9}, "CCSD(T) against ωB97M-V": {"on_each_member's_sign": {"agree": 3, "disagree": 0}, "on_each_pair's_order": {"agree": 3, "disagree": 0}, "mean_difference": -0.0333, "mean_absolute_difference_as_percent_of_the_mean_size": 2.9, "mean_absolute_difference_in_changes_between_members_as_percent_of_their_mean_size": 15.7}}}]}